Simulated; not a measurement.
{"formula": "Ca2PtCu", "space_group": "Amm2", "property": "plasma frequency and Fermi velocity", "method": {"name": "r²SCAN", "program": "The DFT code and BoltzTraP2 26.3.1", "known_error": "In our tests on 28 metals, its plasma frequencies missed the measured ones by 13% in the median and were mostly too high, most of all in the magnets Fe and FeSn, at 1.7 and 2.6 times the measured."}, "notes": ["BoltzTraP2 interpolated the bands from 375 irreducible k-points. The sums over the Fermi surface are at 300 K, without spin–orbit coupling. The plasma frequency is Drude's, unscreened. All electrons are taken to have one mean free path λ, which isn't calculated. Correlations that make electrons heavier are left out."], "caution": "The crystal's structure or ground state is in some doubt; see the notes after the results.", "structure": {"cell": {"a": 4.259, "b": 4.101, "c": 10.579}, "sites": [["Ca", "2a", 0, 0, 0], ["Ca", "2b", 0.5, 0, 0.2837], ["Pt", "2a", 0, 0, 0.7085], ["Cu", "2b", 0.5, 0, 0.579]], "relaxed_in": "r²SCAN", "starting_structure": "a calculated one from the Alexandria database"}, "values": {"plasma_frequency_eV": 4.14, "rms_fermi_velocity_1e5_m_per_s": 6.74, "resistivity_times_mean_free_path_1e-16_ohm_m2": 20.1, "lowest_plasma_frequency_eV": 3.18, "highest_plasma_frequency_eV": 5.11, "resistivity_times_mean_free_path_along_best_axis_1e-16_ohm_m2": 13.6, "resistivity_times_mean_free_path_along_worst_axis_1e-16_ohm_m2": 33.6}, "ground_state": {"method": "r²SCAN", "program": "dft", "energy_above_hull_meV_per_atom": 19, "magnetic_order": "none"}, "notes_on_the_results": {"notes": ["The plasma frequency is 5.11 eV along a, 3.90 along b and 3.18 along c, with a root mean square of 4.14. On their own k-mesh, these sums have 0.33 states per eV and atom at the Fermi level.", "The resistivity times λ is 13.6 × 10⁻¹⁶ Ω m² along a, 21.7 along b and 33.6 along c, with a harmonic mean of 20.1.", "The remaining notes are on the crystal's structure and ground state.", "Another structure of this formula, one from OQMD in space group P2_1/m, lies 10 meV per atom below the crystal."]}, "run_times": {"this_property": ["r²SCAN single point with band energies, 3 runs (4 atoms, 480 k-points): from 17 s (bands at 150 k-points) to 24 s (bands at 320 k-points) on 4 vCPUs (AMD EPYC), summing to 61 s.", "BoltzTraP2, band interpolation and Boltzmann transport, 2 runs (4 atoms, 2 bands): 6 s (375 irreducible k-points) and 7 s (150 irreducible k-points) on 4 vCPUs (AMD EPYC).", "Together these used 4.9 vCPU-minutes."]}}